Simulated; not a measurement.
{"formula": "C2H2BF3IN", "space_group": "P2_1/c", "property": "relaxed structure and formation energy", "method": {"name": "r²SCAN+rVV10", "program": "dft", "known_error": "On molecular and organic crystals with hydrogen in our tests, none with a Hubbard U, it put 14 formation energies 0.1 eV per atom below their measured enthalpies, and made volumes 5% too small, on average. Its competing phases and elements may have used any of our builds. Put on one zero, their energies agreed within 0.13 meV per atom in nine of ten, but about one magnetic run in fifty ended in another state."}, "notes": ["The values with spin–orbit coupling rest on a further run, with no atom moved. All the others leave it out.", "The hull is built from a list of measured and predicted phases of these elements, in the same method. Most of those were relaxed by a learned potential and then loosely by DFT, which in a few left the potential's cell as it was.", "The formation energy leaves out zero-point energy, which matters with so much hydrogen.", "The cohesive energy is relative to free atoms, and not to free molecules.", "An organic compound can lie far above the hull and still keep, since its bonds change only over high barriers.", "The groups are judged by their atoms' distances, and leave out bonds to metals.", "A label such as C1 counts that element's sites, in the structure's order.", "Our list of phases has no other structure of this formula, so none was compared.", "In a crystal of molecules, the gap in r²SCAN+rVV10 was typically 35 to 45% narrower than by G₀W₀ in our tests.", "With spin–orbit coupling a gap in r²SCAN+rVV10 is usually too narrow, so it needn't be nearer the real one than the gap without."], "values": {"formation_energy_eV_per_atom": -1.162, "energy_above_hull_meV_per_atom": 244, "cohesive_energy_eV_per_atom": 4.69, "band_gap_eV": 3.08, "gap_is_direct": false, "least_direct_gap_eV": 3.13, "density_g_per_cm3": 2.83, "volume_Å3_per_atom": 13.78, "magnetic_order": "none", "formation_energy_with_spin_orbit_eV_per_atom": -1.161, "band_gap_with_spin_orbit_eV": 2.83, "least_direct_gap_with_spin_orbit_eV": 2.9, "covalent_groups_of_non_metals_per_formula_unit": {"C2H2BF3IN": 1}, "dimensions_of_bonding": 0, "is_polar": false, "nearest_neighbours_Å": {"C–H": 1.09, "C–N": 1.15, "B–F": 1.37, "C–I": 2.15}, "neighbours": {"C1": "1 N at 1.15 Å and 1 C at 1.42 Å (N–C–C 179°)", "C2": "2 H at 1.09 Å (111° apart), 1 C at 1.42 Å and 1 I at 2.15 Å (C–C–I 111°)", "H1 and H2": "1 C at 1.09 Å", "B": "3 F (1 at 1.37 and 2 at 1.38 Å) and 1 N at 1.59 Å", "N": "1 C at 1.15 Å and 1 B at 1.59 Å (C–N–B 173°)", "I": "1 C at 2.15 Å", "F1, F2 and F3": "1 B at 1.37 to 1.38 Å"}, "lowest_mixture_of_other_formulas": [{"formula": "BNH3F3", "space_group": "Pbca", "share_of_atoms": 0.533, "formation_energy_eV_per_atom": -1.88, "structure_is_from": "the Materials Project"}, {"formula": "C", "share_of_atoms": 0.2}, {"formula": "BF3", "space_group": "P2_1/c", "share_of_atoms": 0.133, "formation_energy_eV_per_atom": -3.015, "structure_is_from": "the Materials Project"}, {"formula": "I2", "share_of_atoms": 0.1}, {"formula": "N2", "space_group": "P4_2/mnm", "share_of_atoms": 0.033, "formation_energy_eV_per_atom": -0.047, "structure_is_from": "the Materials Project"}], "energy_above_that_mixture_meV_per_atom": 244}, "measured": ["Measured at 173 K: a = 9.947 Å, b = 8.240 Å, c = 7.671 Å and β = 108.96° (Phillips et al., Inorganic Chemistry, 2005; COD 4300538). The relaxed volume is 7.3% smaller. In the measured cell, the relaxed fractional coordinates put every atom but H within 0.12 Å of its measured place, and every H within 0.21 Å. A measured place of H is often rough, above all where it was found with X-rays, which hardly see H and put it too near the atom that it is bonded to. One C atom's nearest N in the measured crystal lies at 1.12 Å, and in the relaxed one those two lie 1.15 Å apart. Either the calculation or the measurement may be at fault, since published coordinates are often much less sure than the cell.", "Measured: volume 14.87 Å³/atom (173 K, diffraction)."], "structure": {"cell": {"a": 9.716, "b": 8.025, "c": 7.524, "beta": 109.97}, "sites": [["C", "4e", 0.1913, 0.028, 0.3917], ["C", "4e", 0.1902, 0.111, 0.2244], ["H", "4e", 0.1278, 0.0384, 0.1009], ["H", "4e", 0.1438, 0.2352, 0.2206], ["B", "4e", 0.1686, 0.631, 0.2019], ["N", "4e", 0.1904, 0.5376, 0.0266], ["I", "4e", 0.409, 0.1366, 0.2173], ["F", "4e", 0.0604, 0.7484, 0.1257], ["F", "4e", 0.1241, 0.5105, 0.3019], ["F", "4e", 0.2999, 0.7027, 0.3052]], "relaxed_in": "r²SCAN+rVV10", "before_relaxation": {"source": "a measured one from the Crystallography Open Database", "space_group": "P2_1/c", "cell": {"a": 9.947, "b": 8.24, "c": 7.671, "beta": 108.96}, "sites": [["C", "4e", 0.192, 0.0234, 0.3893], ["C", "4e", 0.1955, 0.1045, 0.2246], ["H", "4e", 0.1409, 0.0401, 0.1157], ["H", "4e", 0.1491, 0.2118, 0.2161], ["B", "4e", 0.1662, 0.6315, 0.1963], ["N", "4e", 0.1881, 0.5367, 0.019], ["I", "4e", 0.4068, 0.1372, 0.22], ["F", "4e", 0.0623, 0.7396, 0.1239], ["F", "4e", 0.1292, 0.5089, 0.2933], ["F", "4e", 0.294, 0.698, 0.2899]]}}, "notes_on_the_results": {"notes": ["DFT reaches this structure both by itself and after a learned potential has taken the relaxation's first steps. No distortion of lower symmetry was looked for, except any that an order of spins or orbitals brings, so the crystal may be unstable against one.", "Its volume ends 7% smaller than in the measured structure from which it began. The calculation leaves out thermal and zero-point expansion.", "The strongest bonds, judged by their lengths, form separate C₂H₂BNIF₃ groups, and the shortest contact between those is H–F at 2.27 Å. Between atoms other than H it is C–F at 2.91 Å.", "The formation energy is relative to graphite, H₂ molecules, α-rhombohedral B, N₂ molecules, solid I₂ and F₂ molecules.", "The relaxed crystal is itself among the listed phases, and the Materials Project or the COD lists a sample in its space group.", "No moments survive from a start with parallel spins.", "The band gap is indirect, from Γ to a point near k = (0.54, 0, −0.38). The least direct gap lies at a point near k = (0.54, 0, −0.29). Here k is in the reciprocal axes of the conventional cell."]}, "run_times": {"relaxation_and_ground_state": ["The learned potential PET-MAD, first guess at the structure, which DFT may not use (40 atoms): 18 s on 4 vCPUs (Intel Xeon).", "r²SCAN+rVV10 single point, 3 runs (40 atoms): from 11 s (3×3×3 k-mesh, spin-polarised) to 12 s (18 k-points) on 16 vCPUs (AMD EPYC), summing to 35 s.", "r²SCAN+rVV10 relaxation, 4 runs (40 atoms): from 10 s (12 k-points, 7 steps) to 24 s (3×3×3 k-mesh, 11 steps) on 16 vCPUs (AMD EPYC), summing to 65 s.", "r²SCAN+rVV10 single point with band energies, 3 runs (40 atoms, 3×3×3 k-mesh): from 11 s (bands at 34 k-points) to 15 s (bands at 20 k-points) on 16 vCPUs (AMD EPYC), summing to 39 s.", "r²SCAN+rVV10+SOC single point with band energies, 2 runs (40 atoms, 18 k-points): 21 s (bands at 15 k-points) and 42 s (with a search for the band edges over many further k-points) on 16 vCPUs (AMD EPYC).", "Together these used 55 vCPU-minutes."]}}